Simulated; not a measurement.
{"formula": "V2MnNi9", "space_group": "P4/mmm", "property": "magnetocrystalline anisotropy and orbital moments", "method": {"name": "r²SCAN with spin–orbit coupling, in the projected form, by second variation, summed by tetrahedra", "program": "dft", "known_error": "On 20 ferromagnetic metals in our tests, given their measured structures and orders, it had the measured easy direction for 16 and the anisotropy constant within a factor of two for 10, but another order can reverse its sign. r²SCAN has no unique form for spins that can tilt. On 60 random magnets with small cells, in the DFT code but with smearing, older PAW data and coarser k-meshes, the spin–orbit part in its multicollinear form, which we trust less, differed from the projected form's by a median of 21%, and had the other sign for 6. In the projected form, second variation came within 10% of self-consistent runs for 56 of the 58 of those that had both."}, "notes": ["The anisotropy is for 0 K, and includes the dipolar energy. We haven't tested the orbital moments against measurements.", "An element's sites are numbered as they come in the structure.", "The remaining notes are on the crystal's structure and ground state.", "r²SCAN can give a metal moments that are too large, or that the real one lacks, and can choose the wrong order."], "caution": "The crystal's structure or ground state is in some doubt; see the notes after the results.", "structure": {"cell": {"a": 3.527, "c": 10.597}, "sites": [["V", "2g", 0, 0, 0.3293], ["Mn", "1a", 0, 0, 0], ["Ni", "1c", 0.5, 0.5, 0], ["Ni", "2e", 0, 0.5, 0.5], ["Ni", "2h", 0.5, 0.5, 0.3376], ["Ni", "4i", 0, 0.5, 0.1734]], "relaxed_in": "r²SCAN", "starting_structure": "a calculated one from the Alexandria database"}, "values": {"anisotropy_constant_MJ_per_m3": -0.12, "anisotropy_energy_meV_per_magnetic_atom": -0.098, "easy_plane_at_right_angles_to": "c", "direction_is_clear_of_the_k_point_error": true, "field_that_turns_it_out_of_the_plane_T": 0.64, "spin_magnetisation_T": 0.47, "orbital_moments_μB": {"spins along c": {"V": -0.003, "Mn": 0.015, "Ni1": 0.02, "Ni2": 0.007, "Ni3": 0.005, "Ni4": 0.007}, "spins along a": {"V": 0.0, "Mn": 0.014, "Ni1": 0.02, "Ni2": 0.005, "Ni3": 0.003, "Ni4": 0.006}}}, "ground_state": {"method": "r²SCAN", "program": "dft", "energy_above_hull_meV_per_atom": 21, "magnetic_order": "ferromagnetic", "kind_of_order_is_decided_in_this_method": false}, "notes_on_the_results": {"notes": ["Spin–orbit coupling is added to the collinear state by second variation. In r²SCAN the spin moments within atomic spheres are V 0.25, Mn 3.76, Ni1 0.46, Ni2 −0.07, Ni4 0.19 μB. The magnetic atoms are taken to be those of Mn.", "The spins lie in the plane at right angles to c. Along c they cost 0.098 meV per magnetic atom more, so K = −0.119 MJ/m³, to within about 0.015 from the k-points and how they are summed.", "In meV per magnetic atom, the energy along a less that along c is made of +0.041 from spin–orbit coupling in second variation with smearing, −0.024 from removing the smearing and −0.114 from the dipolar fields between the atoms (without a sample's shape). Half the change in each element's spin–orbit energy is V +0.016, Mn +0.048, Ni −0.025. That splits what two elements cause together equally between them, and would add up to the first part if second order were exact. The shares leave out what removing the smearing adds, so they are at best a rough guide to which element causes the anisotropy.", "Orbital moments are means over a site's atoms, projected on orthogonalised (Löwdin) atomic orbitals, in second variation, and positive where parallel to the atom's spin.", "As a magnet it has no easy axis, and so no magnetic hardness.", "The dipolar part is summed over the spin density of the run without spin–orbit coupling. It leaves out each atom's field on itself, taking an atom to be all the points that lie nearest to it. With touching spheres as the atoms, it would be −0.113 meV per magnetic atom, in place of −0.114.", "In its projected form, r²SCAN sees the spin density only along the direction that is being tested, so a tilt of the spins away from that direction has no exchange field.", "The finest k-mesh has 2,304 points. The directions' energies are summed on it by tetrahedra, which have no smearing but converge more slowly with the k-mesh. The density, the spin and orbital moments and the elements' shares have a Gaussian smearing of 0.1 eV. The PAW data and the cutoff, of 528 eV, are the defaults of the DFT code.", "The remaining notes are on the crystal's structure and ground state.", "The magnetic order is undecided, since the lowest states are too close to rank with confidence."]}, "run_times": {"this_property": ["r²SCAN single point (12 atoms, 288 k-points, spin-polarised): 34 s on 4 vCPUs (Intel Xeon).", "NumPy and SciPy, dipolar sum over the spin density: 7 s on 4 vCPUs (Intel Xeon).", "r²SCAN single point with force-theorem magnetic anisotropy, continued from the converged state (12 atoms, 288 k-points, 2,304-point k-mesh for the non-self-consistent bands, spin-polarised): 5.3 min on 4 vCPUs (Intel Xeon).", "Together these used 24 vCPU-minutes."]}}